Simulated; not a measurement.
{"formula": "Zr5FeRu4", "space_group": "P4/mmm", "property": "orbital make-up of the electronic states", "method": {"name": "r²SCAN, with Löwdin's projections of the states", "program": "our DFT code", "known_error": "In our tests on 61 crystals, our DFT code and VASP agreed within 0.05 eV on a centre and 1 point on a share nine times in ten, but another choice of orbitals often changes a share by 10 to 60% of itself, and typically moves a centre by 0.1 eV, or by 0.3 for an early metal's d and 0.7 for a metal's p."}, "notes": ["Our DFT code projects the states on free atoms' orbitals, made orthogonal by Löwdin's method, and our own script averages over energy, so counts and shares are approximate.", "A shell's centre is the mean energy of the middle 80% of its filled states, over all its element's atoms, and its marks are the means around their 10% and 90% points. Its count includes its share of the bonds, so a formally empty shell has one too.", "Energies are from the Fermi level, and states are counted down to −12 eV, or −17 for Zr 4d. A shell may have gaps between its marks, so its centre is a mean and needn't be a level. Weight in a distant band can pull a mark far out, and the centre too.", "Densities of states are of both spins, and are converged to about 5%, except beside narrow peaks and in dips. Those at the Fermi level are averaged over about 0.1 eV, so beside a steep edge they take in its tail.", "The rest of the states lies in shells that aren't named, such as most elements' outer s, or in no orbital, as between the atoms. Most metals' empty p shells aren't projected on, so their neighbours' counts and shares take in part of that weight.", "The remaining notes are on the crystal's structure and ground state.", "r²SCAN puts the magnetic metals Cr, Fe and Co too low in energy beside many of their compounds, so one that has been made can seem unstable, most of all where that element is among its competing phases.", "r²SCAN can give a metal moments that are too large, or that the real one lacks, and can choose the wrong order."], "structure": {"cell": {"a": 3.249, "c": 16.21}, "sites": [["Zr", "1a", 0, 0, 0], ["Zr", "2g", 0, 0, 0.2021], ["Zr", "2g", 0, 0, 0.4037], ["Fe", "1d", 0.5, 0.5, 0.5], ["Ru", "2h", 0.5, 0.5, 0.1007], ["Ru", "2h", 0.5, 0.5, 0.3014]], "relaxed_in": "r²SCAN", "starting_structure": "a calculated one from the Alexandria database"}, "values": {"filled_shells": {"Zr 4d": {"electrons_per_atom": 2.9, "centre_eV": -2.73, "lower_mark_eV": -4.3, "upper_mark_eV": -0.9}, "Fe 3d": {"electrons_per_atom": 6.9, "centre_eV": -1.65, "lower_mark_eV": -3.0, "upper_mark_eV": -0.6}, "Ru 4d": {"electrons_per_atom": 7.4, "centre_eV": -2.72, "lower_mark_eV": -4.1, "upper_mark_eV": -1.4}}, "states_at_the_fermi_level_per_eV_per_atom": 0.28, "mean_states_per_eV_per_atom_in_ranges_from_the_fermi_level": {"−1.5 to 0 eV": 0.73, "−0.3 to 0 eV": 0.3, "0 to 0.3 eV": 0.34, "0 to 1.5 eV": 0.85}, "shares_at_the_fermi_level_percent": {"Zr 4d": 43, "Ru 4d": 26, "Fe 3d": 12, "the rest": 19}, "states_at_the_fermi_level_per_eV_per_atom_of_its_element": {"Zr 4d": 0.25, "Fe 3d": 0.33, "Ru 4d": 0.18}}, "ground_state": {"method": "r²SCAN", "program": "our DFT code", "energy_above_hull_meV_per_atom": 22, "magnetic_order": "antiferromagnetic"}, "notes_on_the_results": {"notes": ["Within 1.5 eV of the Fermi level the density of states, per eV and atom and averaged over about 0.1 eV, is highest (1.43) at −1.40 eV. Within 1.5 eV of the Fermi level it is lowest (0.28) at the Fermi level."]}, "run_times": {"this_property": ["Our DFT code, r²SCAN single point with density of states (20 atoms, 363 k-points, 1,200-point k-mesh for the density of states, spin-polarised): 2.0 min on 16 vCPUs (AMD EPYC)."]}}